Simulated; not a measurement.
{"series": "W on Al's site in Al2O3, at each charge, as a scatterer of heat", "what_changes": "the charge", "about": "These values are gathered from the members' own records, and the series may have further members that aren't given here. A pair of members is compared in the methods that have both. The methods disagree on it if two put it in opposite orders, each by more than any stated margin, and it's otherwise too close to tell if one is within that margin. Signs are counted likewise. A percentage is null where the mean size is within the margin. Agreement between methods doesn't show that they're right.", "quantities": [{"quantity": "the thermal resistivity that 1e20 defects per cm³ add at 300 K, in m K/kW", "methods_and_checks": ["Each value is from VASP's force constants in that method, our T-matrix for one defect, and phono3py's Boltzmann equation, with our own sum over the three lowest branches. HSE06 and PBEsol take part of their force constants from r²SCAN, so the three aren't independent. Scattering by free carriers is left out, and for dopants that give them the measured added resistivity is typically four times r²SCAN's. For other impurities r²SCAN's is typically off by a factor of 1.6, either way. Both missed our pass mark of 1.5. Defects nearly always lower the conductivity, so the tally of signs says little here."], "members": [{"member": "a charge of +3", "r²SCAN": 19.6, "HSE06": 19.9, "PBEsol": 20.7}, {"member": "a charge of 0", "r²SCAN": 13.3, "HSE06": 13.4, "PBEsol": 14.0}], "agreement": {"all methods": {"on_each_member's_sign": {"agree": 2, "disagree": 0}, "on_each_pair's_order": {"agree": 1, "disagree": 0}}, "HSE06 against r²SCAN": {"on_each_member's_sign": {"agree": 2, "disagree": 0}, "on_each_pair's_order": {"agree": 1, "disagree": 0}, "mean_difference": 0.2, "mean_absolute_difference_as_percent_of_the_mean_size": 1.2, "mean_absolute_difference_in_changes_between_members_as_percent_of_their_mean_size": 3.2}, "PBEsol against r²SCAN": {"on_each_member's_sign": {"agree": 2, "disagree": 0}, "on_each_pair's_order": {"agree": 1, "disagree": 0}, "mean_difference": 0.9, "mean_absolute_difference_as_percent_of_the_mean_size": 5.5, "mean_absolute_difference_in_changes_between_members_as_percent_of_their_mean_size": 6.3}}}, {"quantity": "the fall in the conductivity, as a mean over directions, at 300 K with 1e20 defects per cm³, in per cent", "methods_and_checks": ["Each value is from VASP's force constants in that method, our T-matrix for one defect, and phono3py's Boltzmann equation, with our own sum over the three lowest branches. HSE06 and PBEsol take part of their force constants from r²SCAN, so the three aren't independent. Scattering by free carriers is left out, and for dopants that give them the measured added resistivity is typically four times r²SCAN's. For other impurities r²SCAN's is typically off by a factor of 1.6, either way. Both missed our pass mark of 1.5. Defects nearly always lower the conductivity, so the tally of signs says little here."], "members": [{"member": "a charge of +3", "r²SCAN": 43.2, "HSE06": 42.1, "PBEsol": 42.6}, {"member": "a charge of 0", "r²SCAN": 34.1, "HSE06": 32.9, "PBEsol": 33.4}], "agreement": {"margin": 1.0, "all methods": {"on_each_member's_sign": {"agree": 2, "disagree": 0}, "on_each_pair's_order": {"agree": 1, "disagree": 0}}, "HSE06 against r²SCAN": {"on_each_member's_sign": {"agree": 2, "disagree": 0}, "on_each_pair's_order": {"agree": 1, "disagree": 0}, "mean_difference": -1.15, "mean_absolute_difference_as_percent_of_the_mean_size": 3.0, "mean_absolute_difference_in_changes_between_members_as_percent_of_their_mean_size": 1.1}, "PBEsol against r²SCAN": {"on_each_member's_sign": {"agree": 2, "disagree": 0}, "on_each_pair's_order": {"agree": 1, "disagree": 0}, "mean_difference": -0.65, "mean_absolute_difference_as_percent_of_the_mean_size": 1.7, "mean_absolute_difference_in_changes_between_members_as_percent_of_their_mean_size": 1.1}}}, {"quantity": "the guest's mean stiffness against being moved alone, as a change in per cent from that of the atom that it replaces", "methods_and_checks": ["Each value is from VASP's force constants in that method, our T-matrix for one defect, and phono3py's Boltzmann equation, with our own sum over the three lowest branches. HSE06 and PBEsol take part of their force constants from r²SCAN, so the three aren't independent. Scattering by free carriers is left out, and for dopants that give them the measured added resistivity is typically four times r²SCAN's. For other impurities r²SCAN's is typically off by a factor of 1.6, either way. Both missed our pass mark of 1.5."], "members": [{"member": "a charge of +3", "r²SCAN": 111.0, "HSE06": 119.0, "PBEsol": 120.0}, {"member": "a charge of 0", "r²SCAN": 67.0, "HSE06": 74.0, "PBEsol": 71.0}], "agreement": {"margin": 2.0, "all methods": {"on_each_member's_sign": {"agree": 2, "disagree": 0}, "on_each_pair's_order": {"agree": 1, "disagree": 0}}, "HSE06 against r²SCAN": {"on_each_member's_sign": {"agree": 2, "disagree": 0}, "on_each_pair's_order": {"agree": 1, "disagree": 0}, "mean_difference": 7.5, "mean_absolute_difference_as_percent_of_the_mean_size": 8.4, "mean_absolute_difference_in_changes_between_members_as_percent_of_their_mean_size": 2.3}, "PBEsol against r²SCAN": {"on_each_member's_sign": {"agree": 2, "disagree": 0}, "on_each_pair's_order": {"agree": 1, "disagree": 0}, "mean_difference": 6.5, "mean_absolute_difference_as_percent_of_the_mean_size": 7.3, "mean_absolute_difference_in_changes_between_members_as_percent_of_their_mean_size": 11.4}}}]}